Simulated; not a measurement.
{"formula": "Pd20Sb7", "space_group": "R-3", "property": "Bader charges", "method": {"name": "r²SCAN, with Bader's analysis of the density", "program": "our DFT code", "known_error": "In our tests on over 100 crystals, our DFT code's and VASP's mean charges of an element differed by 0.01 e in the median, and by about 0.3 e at most, in perchlorates, where our DFT code's match a calculation with all the electrons."}, "notes": ["Sites are numbered by element in the order of the structure's list, and are given only where an element's atoms differ by 0.05 e or more.", "A Bader charge is not an oxidation state: in a salt it's usually smaller, and in an alloy it also counts how the atoms share the space.", "Our own script averages the atoms' charges, and gives any maximum of the density on a bond between two like atoms of a non-metal or metalloid to those atoms.", "Electrons between the atoms, as in an electride, count as an atom's unless the density has a maximum there.", "The values leave out spin–orbit coupling."], "values": {"mean_charges_e": {"Pd": -0.22, "Sb": 0.62}, "charges_of_unlike_sites_e": {"Pd1": -0.26, "Pd2": -0.21, "Pd3": -0.18, "Pd4": -0.24, "Sb1": 0.52, "Sb2": 0.63}, "mean_basin_volumes_Å3": {"Pd": 16.4, "Sb": 17.1}}, "structure": {"cell": {"a": 11.825, "c": 11.097}, "sites": [["Pd", "6c", 0, 0, 0.3773], ["Pd", "18f", 0.0258, 0.2415, 0.4497], ["Pd", "18f", 0.0365, 0.1889, 0.1896], ["Pd", "18f", 0.0469, 0.2501, 0.9406], ["Sb", "3a", 0, 0, 0], ["Sb", "18f", 0.0397, 0.2311, 0.686]], "relaxed_in": "r²SCAN", "starting_structure": "a measured one from the Crystallography Open Database"}, "ground_state": {"method": "r²SCAN", "program": "our DFT code", "energy_above_hull_meV_per_atom": 0, "magnetic_order": "none"}, "run_times": {"this_property": ["Our DFT code, r²SCAN single point with Bader charges (27 atoms, 250 k-points): 48 s on 16 vCPUs (AMD EPYC)."]}}